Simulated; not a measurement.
{"formula": "MgCd3O4", "space_group": "Pmmm", "property": "point defect", "of": {"defect": "interstitial Mg"}, "method": {"name": "r²SCAN supercell at one k-point, searched from several starting structures in PBEsol, corrected for its size, and set against HSE06's band edges", "program": "VASP 6.6.1, with our DFT code for the band edges and the permittivity, and pydefect 0.10.1 for the correction"}, "notes": ["Charges from +2 to 0 were calculated, in a supercell of 80 atoms whose images lie 10.3 Å apart. There, at one mean-value k-point, away from Γ, VASP relaxed eleven defect structures with PBEsol, and then, with r²SCAN, the best at each charge that the defect held. A relaxation stops, often at its first step in the second functional, once it is predicted to gain under 4 meV more in the first or 8 meV in the second, and that gain is counted. One that runs out of steps may have up to 50 meV left. The size correction (after Kumagai and Oba) uses a static permittivity of 17 to 71 by axis.", "Only its likeliest places were calculated, so a lower one may have been missed. Only the nearest neighbours are listed, so longer bonds may be left out.", "The remaining notes are on the crystal's structure and ground state.", "The gap of an oxide of Zn, Cd, In or tetravalent Sn in r²SCAN is often half the real one."], "caution": "Some of these results are doubtful; see the notes after them.", "structure": {"cell": {"a": 3.233, "b": 4.614, "c": 6.56}, "sites": [["Mg", "1a", 0, 0, 0], ["Cd", "1c", 0, 0, 0.5], ["Cd", "2t", 0.5, 0.5, 0.2448], ["O", "1e", 0, 0.5, 0], ["O", "1g", 0, 0.5, 0.5], ["O", "2s", 0.5, 0, 0.2247]], "relaxed_in": "r²SCAN", "starting_structure": "a calculated one from the Open Quantum Materials Database"}, "values": {"host_band_gap_eV": 1.29, "stable_charges": [2, 1, 0], "further_charges_may_be_stable": true, "transition_levels": [{"charges": "+2/+1", "above_valence_band_eV": 1.27, "below_conduction_band_eV": 0.01, "kind": "shallow donor"}, {"charges": "+1/0", "above_valence_band_eV": 1.28, "below_conduction_band_eV": 0.0, "kind": "shallow donor"}], "formation_energy_with_fermi_level_at_valence_band_top_eV": {"+2": 0.8, "+1": 2.07, "0": 3.35}, "formation_energy_with_fermi_level_in_mid_gap_eV": 2.08, "growth_for_these_energies": {"favours_the_defect": "most", "chemical_potentials_from_elements_at_0_K_eV": {"Mg": -3.43}, "in_equilibrium_with": ["the phases into which the crystal would decompose, in its place", "elemental Cd", "solid CdO from the Materials Project", "solid MgO from the Materials Project"]}, "opposite_growth": {"chemical_potentials_from_elements_at_0_K_eV": {"Mg": -4.85}, "in_equilibrium_with": ["the phases into which the crystal would decompose, in its place", "O₂ gas at 1000 K and 1 bar", "solid MgO from the Materials Project"], "adds_to_formation_energy_eV": 1.41}}, "ground_state": {"method": "r²SCAN", "program": "our DFT code", "energy_above_hull_meV_per_atom": 66, "magnetic_order": "none"}, "notes_on_the_results": {"notes": ["Aligned by the mean electrostatic potential, HSE06's valence-band top lies 0.72 eV below r²SCAN's, and its conduction-band bottom 0.12 eV above r²SCAN's, whose gap is 0.44 eV with the supercell's settings. Unless it is said below, a deep level stays put while those edges move, so its depth changes by that edge's shift.", "The level (+2/+1) is shallow: no deeper state of its electron was found by a search that began in PBEsol, and a hydrogen-like model with a calculated band mass of 0.19 free-electron masses binds it by roughly 0.013 eV. The level (+1/0) is shallow: no deeper state of its electron was found by a search that began in PBEsol, and a hydrogen-like model with a calculated band mass of 0.19 free-electron masses binds it by under 0.01 eV.", "At a charge of +2, it has 4 O at 1.92 to 2.03 Å, and one Cd atom has moved 1.6 Å away from it.", "These energies put the crystal 66 meV per atom above its competing phases of other formulas, so it is taken as level with them, which narrows the chemical potentials' range or fixes them. From its element at 0 K, whatever else that would form, it costs 3.43 eV less.", "No run was made at a negative charge, since the search stops where PBEsol shows no level of the defect's own for more electrons, so such a state isn't ruled out. At a charge of +2, four of the structures began with this Mg exchanged with a nearby Cd. Low-lying results were relaxed at neighbouring charges too. The promising ones were relaxed with r²SCAN too, and were to count only where they lay over 0.05 eV below the best other structure. In VASP's runs with r²SCAN, those led to a lower structure than the rest of the search did, by 0.10 eV at +2. At +2 this Mg has taken the place of one Cd, and lies 0.88 Å from that site. So the defect is there really Mg on Cd's site, with an interstitial Cd 2.49 Å away. At +2 that Cd has 6 O at 2.11 to 2.48 Å and 2 Mg at 2.45 to 2.49 Å. No barrier between the forms was calculated, so a higher one may persist, with other levels. With a shallow or a trapped carrier, the defect keeps the form that it has at the charge which binds that carrier. At +2 a structure with this Mg on Cd's site and one with it as an ordinary interstitial are about equally low, so which of them the defect takes is uncertain. The distortions that might trap a carrier at +2 were sought only on the Mg and the atoms nearest it, which needn't include the displaced Cd. Once this Mg has the site of one Cd, and that atom lies about 3.5 Å away or more, the two are taken as separate defects, and aren't counted here. Those may together cost less.", "O₂ is taken as no richer than at 1000 K and 1 bar, and all else is at 0 K. No growth is in equilibrium with so unstable a crystal. Its own atoms' chemical potentials are on average 0.07 eV higher than those that are used, and one element's may be many times that, which would shift the formation energies, but not the levels.", "Another form of this crystal is 5 meV per atom lower, so this one may be unstable to a distortion that this supercell can't hold."], "on_the_method": {"known_error": "This sort of defect wasn't checked systematically, but donors' levels deeper than 0.1 eV were 0.4 eV from measured ones on average, and anion vacancies' 0.6 eV; formation energies were 0.5 eV off for Schottky and Frenkel pairs, nearly all in halides, and a like calculation of neutral oxygen vacancies was 0.8 eV off."}}, "run_times": {"this_property": ["Our DFT code, r²SCAN single point (8 atoms, 96 k-points): 7 s on 4 vCPUs (Intel Xeon).", "Our DFT code, HSE06 single point with band energies (8 atoms, 144 k-points, bands at 3 k-points): 56 s on 16 vCPUs (Intel Xeon).", "Our DFT code, r²SCAN single point with band energies (8 atoms, 250 k-points, bands at 4 k-points): 12 s on 4 vCPUs (Intel Xeon).", "Our DFT code, r²SCAN DFPT Γ-point phonons, permittivity and Born charges with their ground state (8 atoms, 360 k-points, further k-points of its own for the field's response): 77 s on 16 vCPUs (Intel Xeon).", "Our DFT code, r²SCAN DFPT Γ-point phonons with their ground state (8 atoms, 1,540 k-points): 74 s on 16 vCPUs (Intel Xeon).", "pydefect, finite-size charge corrections, 11 runs: 2 to 4 s each on 4 vCPUs, summing to 33 s.", "Its runs, timed or not, include those on the perfect crystal, and any on an element, but not those behind its hull of competing phases."]}}